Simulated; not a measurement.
{"fragment": "Ru(chd)(CO)3", "formula": "RuC9H8O3", "abbreviations": {"chd": "1,3-cyclohexadiene, C6H8"}, "face": "Ru(10-11)", "about": "Part of a network of reactions for the thermal atomic layer deposition of Ru on itself. The slab was cut from the crystal at rev-vdW-DF2's lattice (a = 2.711, c = 4.276 Å), and is 6.5 Å thick, with its lowest 50% of atoms held. In rev-vdW-DF2 its surface energy is 10% above that of the lowest face that was tried, (0001). In rev-vdW-DF2's tests of this slab with Cl, CO and an adatom, a finer k-mesh than the energies' moved an energy of adsorption by up to 0.02 eV (1.0%), a wider cell (where the site was the same) by 0.008 eV (0.4%), and more held layers by 0.09 eV (4.8%), where the percentages are of those energies' mean size.", "method": "Plane-wave PAW DFT. rev-vdW-DF2 made the structures and vibrations, from starts that learned potentials proposed, and r²SCAN+rVV10, optB88-vdW and RPBE are single points on those structures. optB88-vdW is close kin to rev-vdW-DF2, so their agreement shows little, and RPBE has no dispersion, so it binds large fragments too weakly. A star marks what is adsorbed. Each fragment is alone in its cell on a clean face, where a film that grows is crowded and rough. Energies are electronic, with no zero-point energy unless they say so. The slab is Ru96, with its lowest 48 atoms held, in a cell of 1.59 nm² by 25 Å, with a dipole correction. Its k-mesh is 2×2 shifted for structures and 2×2 shifted for energies, which are extrapolated from a Gaussian smearing of 0.2 eV. Each energy had a search for lower electronic states. rev-vdW-DF2's also tested for a magnet, and the other methods have spin only where it found one. Free molecules and solids were relaxed in rev-vdW-DF2 too, in cells and meshes of their own, and each method has one cutoff for them and the slab. Atoms count as bonded within 1.22 times the sum of their covalent radii plus 0.1 Å, and hollows of different stacking aren't told apart. Wavenumbers are with the slab held still, so by the reduced mass the stretch of a bond to one of its atoms is too low, by up to about half where that atom is much the lighter.", "search": "The learned potential PET-MAD relaxed 112 starts, which were made by bringing the free molecule down onto the face, and as that could put its centre on the slab, 72 more that were docked. It then tried 96 changes to the lowest. Another learned potential relaxed 144 more starts. DFT relaxed 4 of the proposed structures.", "known_errors": ["Against 9 binding energies of H, O and small molecules on Ru, Rh and Ir, derived from measurements, the mean absolute error was 0.33 eV (29% of the mean size) in rev-vdW-DF2, 0.49 (43%) in r²SCAN+rVV10, 0.33 (29%) in optB88-vdW and 0.29 (25%) in RPBE. In rev-vdW-DF2, all of them were too strong. RPBE's error is mostly that of NH₃ and two alkanes, which it binds too weakly or not at all. In rev-vdW-DF2, 7 differences between them of over 0.2 eV (0.61 on average) were 25% off, and 100% had the right sign. So rev-vdW-DF2 missed our pass mark (0.2 eV and 25%, with differences under 50% off and 85% right in sign). Trends between faces are barely tested. No measured case had a halogen, a precursor or a large ligand, or was on Mo or a compound.", "In all 26 whole reactions that were checked against tabulated enthalpies (of metal halides, carbonyls and RuO₄), all four methods put the way from the gaseous precursor to the film too far uphill, by a mean 1.6 to 1.9 eV a molecule (47% to 57% of the mean size). Their spread doesn't show this error, and how it's shared among the steps is unknown.", "A random 75 early fragments were searched again, about three times as hard and from another seed. In rev-vdW-DF2 that found a state over 0.1 eV lower (3% of a mean formation energy) in 6 of them, by at most 0.8 eV. The larger ones among them had had about 50 to 65 starts on PET-MAD, where later ones have 112."], "first_starts_that_became_something_else_on_PET-MAD": {"Ru(chd)(CO)2* + CO*": 9}, "adsorption_energy_eV": {"reaction": "Ru(chd)(CO)3(g) → Ru(chd)(CO)3*", "rev-vdW-DF2": -4.48, "r²SCAN+rVV10": -5.22, "optB88-vdW": -4.17, "RPBE": -1.57, "range": "3.65 eV, 95% of their mean size (1.05 eV without RPBE)", "signs": "agree"}, "formation_energy_eV": {"reaction": "Ru(solid) + 9 CH4(g) + 3 H2O(g) → Ru(chd)(CO)3* + 17 H2(g)", "rev-vdW-DF2": 7.53, "r²SCAN+rVV10": 8.37, "optB88-vdW": 7.52, "RPBE": 11.41, "range": "3.89 eV, 45% of their mean size (0.85 eV without RPBE)", "signs": "agree"}, "desorption": {"about": "Whole, by detailed balance with an ideal gas, assuming that every collision sticks with no barrier, on 15 sites a nm². It may react sooner. The adsorbate's atoms vibrate harmonically on a rigid slab, with imaginary modes and those under 50 cm⁻¹ raised to that, which understates the entropy of what is loosely bound.", "°C": [200, 300, 400], "rev-vdW-DF2_zero_point_change_on_adsorbing_eV": -0.15, "free_energy_of_adsorption_at_10_Pa_eV": {"rev-vdW-DF2": [-3.04, -2.71, -2.39], "r²SCAN+rVV10": [-3.78, -3.45, -3.13], "optB88-vdW": [-2.73, -2.41, -2.09], "RPBE": [-0.13, 0.19, 0.51]}, "log10_rate_constant_per_s": {"rev-vdW-DF2": [-28.7, -20.2, -14.3], "r²SCAN+rVV10": [-36.5, -26.7, -19.8], "optB88-vdW": [-25.4, -17.5, -12.0], "RPBE": [2.3, 5.3, 7.5], "range": [38.8, 32.0, 27.3], "range_without_RPBE": [11.1, 9.2, 7.8]}}, "in_rev-vdW-DF2": {"bonded": "Ru to 4 Ru; C to 1 Ru; C to 2 Ru (×3); H to 1 Ru; O to 1 Ru; O to 2 Ru", "bonds_to_the_slab_Å": {"Ru1–Ru(s)": [2.67, 2.83, 2.87, 2.97], "C2–Ru(s)": [2.16], "C14–Ru(s)": [2.2, 2.32], "H15–Ru(s)": [1.89], "C16–Ru(s)": [1.99, 2.35], "O17–Ru(s)": [2.37], "C18–Ru(s)": [2.0, 2.08], "O19–Ru(s)": [2.23, 2.25]}, "own_bonds_Å": {"Ru1–C4": 2.3, "C2–C4": 1.47, "Ru1–C6": 2.25, "C4–C6": 1.42, "C6–C8": 1.52, "C8–C11": 1.53, "C2–C14": 1.46, "C11–C14": 1.52, "C14–H15": 1.17, "Ru1–C16": 2.0, "C16–O17": 1.26, "Ru1–C18": 2.13, "C18–O19": 1.31, "Ru1–C20": 1.87, "C20–O21": 1.16}, "bader_charge_e": -1.35, "bader_charges_e": {"Ru1": 0.59, "C2": -0.14, "C4": -0.09, "C6": -0.09, "C8": 0.05, "C11": 0.05, "C14": -0.21, "C16": 0.43, "O17": -1.08, "C18": 0.24, "O19": -1.05, "C20": 0.94, "O21": -1.11}, "work_function_eV": {"clean": 5.2, "with_it": 4.8}, "d_band_centre_of_the_bonded_atoms_when_clean_eV": -1.38, "largest_move_of_a_slab_atom_Å": 0.14, "wavenumbers_cm-1": "54 60 69 75 93 116 132 156 164 197 202 234 241 272 302 325 332 362 394 404 406 441 473 491 501 524 544 567 598 706 797 816 838 859 873 902 968 978 1017 1083 1139 1144 1158 1184 1204 1265 1277 1309 1346 1370 1372 1401 1417 1432 1974 2214 2601 2878 2900 2917 2960 3064 3078", "structure_Å": "Ru1 0.00 0.00 1.94; C2 -3.04 -0.77 2.01; H3 -3.62 -1.74 2.03; C4 -1.92 -0.73 2.96; H5 -1.65 -1.68 3.44; C6 -1.50 0.49 3.55; H7 -1.00 0.41 4.52; C8 -2.24 1.80 3.31; H9 -2.28 2.35 4.26; H10 -1.68 2.45 2.61; C11 -3.66 1.59 2.77; H12 -4.04 2.54 2.36; H13 -4.33 1.33 3.61; C14 -3.78 0.46 1.76; H15 -4.91 0.22 1.64; C16 0.52 -1.88 1.50; O17 1.09 -2.91 1.95; C18 0.96 1.77 1.24; O19 1.82 2.69 1.56; C20 1.20 -0.04 3.38; O21 1.96 -0.05 4.25; Ru(s) 1.44 0.41 -0.27; Ru(s) -0.30 -1.70 -0.30; Ru(s) -2.35 0.04 0.14; Ru(s) -0.62 2.07 0.06; Ru(s) -4.94 0.41 -0.25; Ru(s) 2.34 -2.10 0.03; Ru(s) 0.55 -4.22 0.05; Ru(s) 3.16 2.47 -0.23; Ru(s) 1.12 4.21 0.09"}, "doubts": ["Some of these results are doubtful; see the notes after them."], "notes_on_the_results": {"doubts": ["In DFT 1 of its 4 starts didn't stay whole, and the lowest of those became Ru(chd)(CO)2* + CO*, so this minimum may be a high and short-lived one, whose energy is no guide to how strongly the face binds it."]}, "run_times": ["a search for a fragment's poses with the learned potential PET-MAD (117 atoms): 1,388 s on 16 vCPUs (Intel Xeon).", "relaxations with a learned potential, and not DFT (117 atoms): 38 s on one shared H100.", "rev-vdW-DF2 relaxation of a slab, 5 runs (96 to 117 atoms): 107 to 2,954 s each on 16 vCPUs (AMD EPYC, Intel Xeon).", "rev-vdW-DF2 single point on a slab, with a search for lower electronic states, 3 runs (96 to 117 atoms): 45 to 563 s each on 16 vCPUs (AMD EPYC, Intel Xeon).", "r²SCAN+rVV10 single point on a slab, with a search for lower electronic states, 2 runs (96 to 117 atoms): 402 to 422 s each on 16 vCPUs (AMD EPYC, Intel Xeon).", "optB88-vdW single point on a slab, with a search for lower electronic states, 2 runs (96 to 117 atoms): 58 to 180 s each on 16 vCPUs (AMD EPYC, Intel Xeon).", "RPBE single point on a slab, with a search for lower electronic states, 2 runs (96 to 117 atoms): 39 to 61 s each on 16 vCPUs (AMD EPYC).", "rev-vdW-DF2 force constants of an adsorbate by finite differences in the DFT code, 4 runs (117 atoms): 906 to 1,407 s each on 16 vCPUs (AMD EPYC)."]}